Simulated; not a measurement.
{"formula": "Sr3AlN3", "space_group": "P6_3/m", "property": "band gap under pressure", "method": {"name": "r²SCAN, from cells of slightly less and more volume with the shape and atoms relaxed, at 0 K", "program": "dft", "known_error": "In our tests of r²SCAN on nine mostly stiff crystals without moments, the gap's dE/d ln V was on average 1.0 eV from the measured one and its dE/dP 7 meV per GPa, though a soft crystal's error per GPa can be many times that."}, "values": {"gap_slope_with_pressure_meV_per_GPa": 18.7, "gap_slope_with_log_volume_eV": -1.16, "least_direct_gap_slope_with_log_volume_eV": -1.16, "hydrostatic_bulk_modulus_GPa": 61.8}, "structure": {"cell": {"a": 7.603, "c": 5.37}, "sites": [["Sr", "6h", 0.359, 0.0733, 0.25], ["Al", "2c", "1/3", "2/3", 0.25], ["N", "6h", 0.1061, 0.6951, 0.25]], "relaxed_in": "r²SCAN", "starting_structure": "a calculated one from the Materials Project"}, "ground_state": {"method": "r²SCAN", "program": "dft", "energy_above_hull_meV_per_atom": 49, "band_gap_eV": 0.82, "magnetic_order": "none"}, "notes_on_the_results": {"notes": ["With 2% less and more volume (steps of 0.02 in ln V), and the shape and atoms relaxed, the pressure changes by +1.33 and −1.14 GPa, which is a bulk modulus of 61.8 GPa. Each 1% of volume changes a by 0.41% and c by 0.18%.", "The r²SCAN gap changes by +26 meV when squeezed and by −21 meV when stretched, so dE/d ln V is −1.16 eV and dE/dP is 18.7 meV per GPa.", "The gap stays direct, so the least direct gap has nearly the same slope.", "The remaining notes are on the crystal's structure and ground state.", "Another structure of this formula, one built by analogy with a form of Ca₃AlN₃, in space group P2_1/c, lies 35 meV per atom below the crystal.", "At its size, the gap in r²SCAN is typically 20 to 40% too narrow, by our tests, and can be under half the real one."]}, "run_times": {"this_property": ["r²SCAN relaxation in a fixed cell, 7 runs (14 atoms, 175 k-points): from 6 s (3 steps) to 16 s (4 steps) on 16 vCPUs, summing to 60 s.", "r²SCAN single point with band energies, 3 runs (14 atoms, 96 k-points, bands at 28 k-points): 9 to 15 s each on 4 vCPUs, summing to 38 s.", "Together these used 19 vCPU-minutes."]}}